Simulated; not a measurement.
{"formula": "ZnNiMnTe3", "space_group": "P2_1/m", "property": "magnetic ground state among collinear orders", "method": {"name": "r²SCAN+rVV10", "program": "dft", "known_error": "On metals of V to Ni other than oxides and halides in our tests, it told rightly whether a magnet has a net moment or is an antiferromagnet in 82 of 96, made strong magnets' net moments 14% too large on average, and gave moments to 13 of 22 that have no magnetic order. Its competing phases and elements may have used any of our builds. Put on one zero, their energies agreed within 0.13 meV per atom in nine of ten, but about one magnetic run in fifty ended in another state."}, "notes": ["The moments are spins alone, and a site's is that within a sphere whose radius is about 0.4 of its atom's shortest bond.", "A label such as Te2 counts that element's sites, in the structure's order.", "The values with spin–orbit coupling rest on a further run, with no atom moved and the spins started along c. All the others leave it out.", "The polarisation is averaged over about 0.1 eV.", "Moments that are too large can reverse the polarisation's sign, as they do in iron.", "In our tests, without rVV10, r²SCAN made most magnetic metals' net moments too large, a few by over half. A weak moment can be several times too large, and even a large one may not be real."], "caution": "Some of these results are doubtful; see the notes after them.", "structure": {"cell": {"a": 7.455, "b": 3.972, "c": 10.216, "beta": 104.04}, "sites": [["Zn", "2e", 0.1154, 0.25, 0.0894], ["Ni", "2e", 0.5473, 0.25, 0.4304], ["Mn", "2e", 0.6772, 0.25, 0.6948], ["Te", "2e", 0.0538, 0.25, 0.8181], ["Te", "2e", 0.2401, 0.25, 0.4982], ["Te", "2e", 0.478, 0.25, 0.175]], "relaxed_in": "r²SCAN+rVV10", "starting_structure": "a calculated one from the Open Quantum Materials Database"}, "values": {"magnetic_order": "ferrimagnetic", "kind_of_order_is_decided_in_this_method": false, "net_moment_μB_per_formula_unit": 3.42, "magnetisation_T": 0.27, "site_moments_μB": {"Ni": -0.49, "Mn": 4.05, "Te2": -0.11, "Te3": -0.07}, "spin_polarisation_at_fermi_level_percent": 44, "with_spin_orbit": {"sizes_of_spin_moments_μB": {"Ni": 0.48, "Mn": 4.05}, "net_spin_moment_μB_per_formula_unit": 3.46}, "without_it_on_the_same_k_points": {"sizes_of_spin_moments_μB": {"Ni": 0.48, "Mn": 4.05}, "net_spin_moment_μB_per_formula_unit": 3.47}, "list_of_orders": [{"order": "parallel spins on Mn with Ni opposed", "energy_meV_per_magnetic_atom": 0}, {"order": "spins opposed in none of the Mn–Mn pairs at 3.97 Å, none at 4.66 Å, all at 7.17 Å and none at 7.22 Å", "energy_meV_per_magnetic_atom": 3.5}, {"order": "spins opposed in none of the Mn–Mn pairs at 3.97 Å, none at 4.66 Å, none at 7.17 Å and all at 7.22 Å", "energy_meV_per_magnetic_atom": 7.7}, {"order": "spins opposed in none of the Mn–Mn pairs at 3.97 Å, none at 4.66 Å, all at 7.17 Å and all at 7.22 Å", "energy_meV_per_magnetic_atom": 8.8}, {"order": "spins opposed in all of the Mn–Mn pairs at 3.97 Å, half at 4.66 Å, half at 7.17 Å and half at 7.22 Å (0.2 μB on Ni)", "energy_meV_per_magnetic_atom": 105}]}, "ground_state": {"method": "r²SCAN+rVV10", "program": "dft", "energy_above_hull_meV_per_atom": 75}, "notes_on_the_results": {"notes": ["By their coarse meshes of k-points, the list's energies can be several meV off.", "The magnetic order is undecided, since the lowest states are too close to rank with confidence. One of them has opposed spins and no net moment, and the values are for another.", "This is the lowest state found from 20 collinear starts. The list's distances and energies, per Mn, are from rougher runs with fewer k-points, on the structure relaxed from parallel spins. With the two compared states relaxed and with the full k-points, the best other state whose large spins aren't parallel lies 2.3 meV per Mn higher. The list leaves out further states, from +102 up."]}}